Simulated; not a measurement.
{"formula": "Li4Ga3Si3O12Br", "space_group": "P-43n", "property": "band gap under pressure", "method": {"name": "r²SCAN, from cells of slightly less and more volume with the shape and atoms relaxed, at 0 K", "program": "dft", "known_error": "In our tests of r²SCAN on nine mostly stiff crystals without moments, the gap's dE/d ln V was on average 1.0 eV from the measured one and its dE/dP 7 meV per GPa, though a soft crystal's error per GPa can be many times that."}, "notes": ["The remaining notes are on the crystal's structure and ground state.", "The gap in r²SCAN is typically 20 to 30% too narrow, by our tests."], "structure": {"cell": {"a": 8.551}, "sites": [["Li", "8e", 0.1785, 0.1785, 0.1785], ["Ga", "6c", 0.25, 0.5, 0], ["Si", "6d", 0.25, 0, 0.5], ["O", "24i", 0.0967, 0.3725, 0.6464], ["Br", "2a", 0, 0, 0]], "relaxed_in": "r²SCAN", "starting_structure": "a calculated one from the Materials Project"}, "values": {"gap_slope_with_pressure_meV_per_GPa": 74.3, "gap_slope_with_log_volume_eV": -4.39, "least_direct_gap_slope_with_log_volume_eV": -4.51, "hydrostatic_bulk_modulus_GPa": 59.2}, "ground_state": {"method": "r²SCAN", "program": "dft", "energy_above_hull_meV_per_atom": 0, "band_gap_eV": 4.76, "magnetic_order": "none"}, "notes_on_the_results": {"notes": ["With 2% less and more volume (steps of 0.02 in ln V), and the shape and atoms relaxed, the pressure changes by +1.23 and −1.14 GPa, which is a bulk modulus of 59.2 GPa.", "The r²SCAN gap changes by +86 meV when squeezed and by −89 meV when stretched, so dE/d ln V is −4.39 eV and dE/dP is 74.3 meV per GPa.", "The least direct gap changes by +89 meV when squeezed and by −91 meV when stretched, so its dE/d ln V is −4.51 eV and its dE/dP is 76.3 meV per GPa."]}, "run_times": {"this_property": ["r²SCAN relaxation in a fixed cell, 3 runs (46 atoms, 54 k-points): from 27 s (2 steps) to 45 s (4 steps) on 16 vCPUs (AMD EPYC), summing to 1.7 min.", "r²SCAN single point with band energies, 3 runs (46 atoms, 3×3×3 k-mesh, bands at 7 k-points): 11 to 13 s each on 16 vCPUs (AMD EPYC), summing to 37 s.", "Together these used 38 vCPU-minutes."]}}